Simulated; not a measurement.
{"subject": "Diffusion of one Mn adatom on V(110)", "series": ["Adatoms on V(110), in which the adatom changes", "Mn adatoms on metals' bcc (110) faces, in which the substrate's metal changes"], "substrate": "The cell has V₆₄ and one adatom, in 10.25 × 10.25 Å at 109°, and is 21.7 Å high. It was cut from the bcc crystal (a = 2.959 Å in PBEsol), with close-packed rows along x, and its lowest 32 atoms are held. The clean slab was relaxed in each semilocal method, also from one random shake, which found nothing lower by over 0.02 eV. No other reconstruction was tried, whatever the real face does.", "method": {"PBEsol": "Plane-wave PAW in the DFT code, with a cutoff of 420 eV (the middle of a smooth one), 3 × 3 k-points centred on Γ, Gaussian smearing of 0.15 eV extrapolated to zero, and a dipole correction. Spin is collinear, with a free moment. Each site and saddle is converged to 0.03 eV/Å on DFT's own forces, and each saddle's DFT curvature along its path is negative or nearly zero, unless a doubt says otherwise. Forces had an SCF tolerance of 1e-6 eV an atom, which is looser than the default. Each energy had the default, and the program's search for lower electronic states. In a magnetic slab that search keeps the order of the slab's moments.", "r²SCAN+rVV10": "Converged in the same way at its own lattice constant (+0.6%), with a cutoff of 510 eV. Its points began at PBEsol's, and it had no search of its own for other sites or paths.", "RPBE": "Converged in the same way at its own lattice constant (+2.1%), with a cutoff of 420 eV. Its points began at PBEsol's, and it had no search of its own for other sites or paths.", "search": "The learned potential PET-OMat-S v1.0.0, corrected to this case's 12 PBEsol points, proposed the structures. From 6 unlike places it found 1 site and traced 2 paths between sites, and 2 exchanges with one surface atom, of which DFT followed the lowest if it came within about 0.6 eV of the hops. Every energy here is DFT's, but which sites a saddle joins, and the stability of each point in other directions, rest on that corrected potential. An exchange that DFT didn't follow can still end far below the adatom's lowest site.", "left_out": "The energies have no zero-point or thermal part, and no spin–orbit coupling. The cell is neutral, and the surface has no defects but those named."}, "known_errors": ["Against 87 measured barriers on flat faces, mostly of metals, r²SCAN+rVV10's median error is 26% (0.08 eV), more often too high than too low, which misses our mark of 20%. Between cases that share an adatom or a substrate and differ by over 0.1 eV, it has the right order in 169 of 186 pairs, with a mean error of 47% of the mean difference. The measurements have errors too, and those of different laboratories sometimes differ severalfold. On the 67 that all three have, the median errors are 25% in r²SCAN+rVV10, 26% in PBEsol and 19% in RPBE.", "Against 26 measured adsorption energies of metal atoms, nearly all on metals, r²SCAN+rVV10's median error is 26% (0.53 eV; always guessing the measured median gives 15%), and it binds too strongly in 21. That misses our mark of 10%.", "A harder search from other starts, begun on another potential, was made for 24 random cases of this sort. It changed none of 31 barriers by over 0.03 eV, and 2 more had a value in only one of the searches. Rearranged structures are only met by chance, and it met one over 0.1 eV below the usual search's lowest in 1 of those cases. In one its lowest site was 1.6 eV (20%) higher.", "In 15 random cases on flat metals, two more layers with a finer k-mesh and more vacuum changed barriers by a mean of 0.01 eV (2% of their mean size) and at most 0.03 eV, and adsorption energies by a mean of 0.04 eV (1% or less of their mean size) and at most 0.14 eV. In 1 case the larger cell gave no barrier. In one more the two cells' lowest sites were unlike structures, 2.8 eV apart.", "In 11 random cases on flat metals, a wider cell changed barriers by a mean of 0.01 eV (3% of their mean size) and at most 0.07 eV, and adsorption energies by a mean of 0.04 eV (1% of their mean size) and at most 0.11 eV. In one more the two cells' lowest sites were unlike structures, 1.1 eV apart."], "meanings": "An adsorption energy is from the clean slab and the free atom, and is negative where the atom binds. A barrier for hopping is the highest saddle on the lowest route that was found from the adatom's lowest site to a copy of it, less that site's energy. A structure counts as rearranged, and not as a site, if an atom of the slab has left its place, or if the adatom lies over 2 Å below where it would touch the slab from above (by covalent radii).", "doubts": ["Some of these results are doubtful; see the notes after them."], "energies_eV": {"barrier for hopping, in the easiest direction": {"PBEsol": 0.201, "r²SCAN+rVV10": 0.157, "RPBE": 0.199}, "adsorption energy": {"PBEsol": -3.776, "r²SCAN+rVV10": -3.214, "RPBE": -2.983}}, "agreement_between_methods": ["The barrier for hopping spans 0.044 eV among these 3 methods, or 24% of their mean size.", "The adsorption energy spans 0.793 eV among these 3 methods, or 24% of their mean size.", "They agree on the sign of each energy that more than one of them gives."], "rates_per_second": {"about": "At 25, 100, 250 and 400 °C, for crossing one copy of that saddle from the site that its barrier counts from, by transition-state theory with no tunnelling or recrossing. Every method takes PBEsol's prefactors, which treat the adatom alone, on a held slab, as a quantum harmonic oscillator. The prefactors haven't been checked against measurements, and an error of 0.1 eV in a barrier changes a rate 49-fold at 25 °C and 5.6-fold at 400 °C.", "hopping, in the easiest direction": {"prefactor": "2.4e12, 2.4e12, 2.4e12, 2.4e12 (from vibrations of 2.4, 2.7 and 3.7 THz at the site, and 2.7 and 3.7 THz across the saddle)", "note": "The barrier is under 3 kT from 400 °C in r²SCAN+rVV10. The motion is then no longer by separate hops, and the rate is only a scale.", "PBEsol": "9.6e8, 4.6e9, 2.8e10, 7.5e10", "r²SCAN+rVV10": "5.3e9, 1.8e10, 7.3e10, 1.6e11", "RPBE": "1.0e9, 4.9e9, 2.9e10, 7.7e10", "fastest_over_slowest": "5.5, 3.9, 2.7, 2.1"}}, "routes_in_PBEsol": {"barrier for hopping, in the easiest direction": "Routes of this height span the whole plane. On the corrected potential one of them has 1 move, of 2.6 Å, and advances by (0.8, -2.4) Å."}, "sites_and_saddles_in_PBEsol": {"lowest site": {"place": "a long bridge (the lattice's own site)", "nearest_neighbours_A": "2 V at 2.30, 2 V at 2.69", "height_over_the_clean_slab's_outermost_atom_A": 1.72, "most_displaced_atom_of_the_slab": "V, by 0.06 Å", "adatom's_Bader_charge_e": -0.3, "adatom's_Hirshfeld_moment_muB": 3.02, "cell's_moment_muB": 1.5, "change_in_the_work_function_eV": -0.37, "atoms_around_the_adatom_A": "Mn 0.00 0.00 0.00; V -0.86 -1.22 -1.75; V 0.86 1.22 -1.75; V -1.71 1.21 -1.68; V 1.72 -1.21 -1.68; V 0.00 0.00 -3.75; V -3.43 -1.16 -1.69; V 0.05 -3.62 -1.69; V -0.04 3.62 -1.69; V 3.43 1.17 -1.69"}, "saddle of the hop": {"energy_over_the_lowest_site_eV": 0.201, "place": "a short bridge", "nearest_neighbours_A": "2 V at 2.30", "height_over_the_clean_slab's_outermost_atom_A": 1.79, "most_displaced_atom_of_the_slab": "V, by 0.12 Å", "adatom's_Bader_charge_e": -0.21, "adatom's_Hirshfeld_moment_muB": 3.33, "cell's_moment_muB": 1.99, "change_in_the_work_function_eV": -0.39, "adatom's_rough_share_of_the_motion_along_the_path": 0.94, "atoms_around_the_adatom_A": "Mn 0.00 0.00 0.00; V -1.37 0.00 -1.84; V 1.38 -0.03 -1.84; V 0.40 2.31 -1.71; V -0.39 -2.34 -1.71; V -2.14 2.40 -1.75; V 2.16 -2.44 -1.75; V -0.41 1.21 -3.78; V 0.42 -1.24 -3.78; V 2.94 2.40 -1.75; V -2.93 -2.43 -1.75"}}, "clean_surface": {"work_function_eV": {"PBEsol": 4.88, "r²SCAN+rVV10": 4.93, "RPBE": 4.61}, "top_layer's_d_band_centre_from_the_Fermi_level_eV": {"PBEsol": {"V": 0.76}}, "largest_Hirshfeld_moment_of_an_atom_muB": {"PBEsol": 0.0, "r²SCAN+rVV10": 1.69, "RPBE": 0.61}}, "free_atom": {"moment_muB": {"PBEsol": 5.0, "r²SCAN+rVV10": 5.0, "RPBE": 5.0}}, "notes_on_the_results": {"doubts": ["For the saddle of the hop, the program warned in RPBE that it couldn't confirm the electronic state as the lowest.", "The methods give the adatom unlike spins at its lowest site, with 3.0 μB in PBEsol, 4.2 μB in r²SCAN+rVV10 and 3.8 μB in RPBE.", "The clean slab is magnetic in r²SCAN+rVV10 (up to 1.69 μB on an atom) and RPBE (up to 0.61 μB on an atom), but not in PBEsol. That magnetism may be an error of the functional, which its values then carry."]}, "run_times": ["r²SCAN+rVV10 relaxation of a bulk metal in the DFT code (1 atoms): 10 s on 8 vCPUs (AMD EPYC).", "r²SCAN+rVV10 relaxation of a clean slab (64 atoms): 3,314 s on 16 vCPUs (AMD EPYC).", "PBEsol relaxation of a bulk metal in the DFT code (1 atoms): 11 s on 8 vCPUs (AMD EPYC).", "PBEsol relaxation of a clean slab, 2 runs (64 atoms): 143 to 254 s each on 16 vCPUs (AMD EPYC).", "search for sites and paths on the learned potential PET-OMat-S v1.0.0 (65 atoms): 157 s on 8 vCPUs (AMD EPYC).", "PBEsol single points that steer the search in the DFT code, 3 runs (65 atoms): 13 to 24 s each on one H100.", "search for sites and paths on the learned potential PET-OMat-S v1.0.0, corrected to the DFT points so far, 2 runs (65 atoms): 139 to 158 s each on 8 vCPUs (AMD EPYC, Intel Xeon).", "PBEsol points that settle a minimum, and its search for lower states, in the DFT code (65 atoms): 42 s on one H100.", "PBEsol points that settle a saddle, and its search for lower states, in the DFT code (65 atoms): 42 s on one H100.", "PBEsol single point of a clean slab, with the search for lower states, in the DFT code (64 atoms): 211 s on 16 vCPUs (AMD EPYC).", "PBEsol states of a free atom in the DFT code (1 atoms): 10 s on 8 vCPUs (AMD EPYC).", "PBEsol single points for the adatom's vibrations in the DFT code, 2 runs (65 atoms): 27 s each on one H100.", "r²SCAN+rVV10 single point of a clean slab, with the search for lower states, in the DFT code (64 atoms): 36 s on one H100.", "r²SCAN+rVV10 states of a free atom in the DFT code (1 atoms): 39 s on 8 vCPUs (AMD EPYC).", "r²SCAN+rVV10 points that settle a minimum, and its search for lower states, in the DFT code (65 atoms): 99 s on one H100.", "r²SCAN+rVV10 points that settle a saddle, and its search for lower states, in the DFT code (65 atoms): 124 s on one H100.", "RPBE relaxation of a bulk metal in the DFT code (1 atoms): 10 s on 8 vCPUs (AMD EPYC).", "RPBE relaxation of a clean slab, 2 runs (64 atoms): 353 to 383 s each on 16 vCPUs (AMD EPYC).", "RPBE single point of a clean slab, with the search for lower states, in the DFT code (64 atoms): 347 s on 16 vCPUs (AMD EPYC).", "RPBE states of a free atom in the DFT code (1 atoms): 13 s on 8 vCPUs (AMD EPYC).", "RPBE points that settle a minimum, and its search for lower states, in the DFT code (65 atoms): 79 s on one H100.", "RPBE points that settle a saddle, and its search for lower states, in the DFT code (65 atoms): 104 s on one H100."]}